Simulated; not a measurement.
{"formula": "TiVO4", "space_group": "P2_1/c", "property": "refractive index and optical absorption", "method": {"name": "r²SCAN+U by independent particles, moved to HSE06's gap, without excitons, local fields, phonons or spin–orbit coupling", "program": "dft", "known_error": "We have no test on magnets, and in our tests on 54 other crystals with direct gaps over 1.2 eV, it missed the refractive index measured below the gap by 3% on average."}, "notes": ["HSE06 can hold up moments and open a false gap in a compound that is really a metal, as many with one d electron or a mixed valence are.", "The onsets share the error of HSE06's gap. In our tests on seven magnetic oxides of Ti or V, HSE06's gap was 0.9 to 2.2 eV wider than the measured one.", "The remaining notes are on the crystal's structure and ground state.", "r²SCAN+U can choose the wrong magnetic order, or give one to a crystal that really has none.", "A U can give moments to a compound with one d electron that really has none, as it does the metal SrVO₃, and VO₂, whose ions really pair."], "caution": "Some of these results are doubtful; see the notes after them.", "structure": {"cell": {"a": 5.413, "b": 4.524, "c": 5.413, "beta": 113.52}, "sites": [["Ti", "2a", 0, 0, 0], ["V", "2d", 0.5, 0, 0.5], ["O", "4e", 0.1523, 0.1946, 0.3472], ["O", "4e", 0.3525, 0.705, 0.6488]], "relaxed_in": "r²SCAN+U (U = 1.4 eV on Ti and 1 eV on V)", "starting_structure": "a calculated one from the Alexandria database"}, "values": {"refractive_index_at_long_wavelengths": 2.54, "electronic_permittivity": 6.46, "refractive_index_at_589_nm": 2.72, "refractive_index_at_589_nm_by_polarisation": {"at 11° from a": 2.7, "along b": 2.73, "at 12° from c": 2.73}, "birefringence_at_long_wavelengths": 0.037, "birefringence_at_589_nm": 0.039, "abbe_number": null, "onset_of_direct_absorption_at_1_per_μm_eV": 2.41, "onset_above_band_gap_eV": 0.13, "onset_of_direct_absorption_at_10_per_μm_eV": 3.67, "direct_absorption_at_589_nm_per_μm": 0, "efficiency_of_an_ideal_solar_cell_0.5_μm_thick_by_direct_absorption_percent": 13.0}, "ground_state": {"method": "r²SCAN+U", "program": "dft", "energy_above_hull_meV_per_atom": 20, "magnetic_order": "antiferromagnetic"}, "notes_on_the_results": {"notes": ["Every transition is moved up by 1.38 eV, which makes the least direct gap 2.30 eV, as in HSE06. That is also its band gap, to within 0.02 eV.", "The transition across r²SCAN+U's least direct gap is forbidden or nearly so: its Kane energy 2|p|²/m is under 0.01 eV. The first transition at that point whose mean Kane energy is 1 eV or more lies 1.73 eV higher.", "Some polarisation reaches 1 per μm at 2.35 eV, and at 2.71 eV all of them do, a spread of 0.36 eV. The first polarisation lies along b and the last at 56° from c, 90° apart.", "Up to 9 eV, the mean ε₂, smoothed, has peaks of 0.70 at 2.8 eV, 7.9 at 4.1 eV and 8.2 at 4.9 eV.", "The mean index rises by 0.1845 from 656 to 486 nm, for an Abbe number of 9.3, which doesn't count, since the crystal absorbs at or near those wavelengths.", "Sunlight (AM1.5G) offers 9.1 mA/cm² above the band gap of 2.29 eV, of which a film 500 nm thick on a mirror, with no reflection at its front, absorbs 7.1. With only the radiative loss of a perfect absorber with that gap, a film's efficiency would be 13.0%. That is as uncertain as the absorption near the edge.", "The shift exceeds the gap that it corrects, so the strength of the absorption near the edge is uncertain. Where that absorption is strong, the index is uncertain too, even at long wavelengths. In a magnet one shift for all transitions is crude, and those within an ion's own shell, which colour many such crystals, are missing.", "The remaining notes are on the crystal's structure and ground state.", "Another structure of this formula, one from Alexandria in space group C2/m, lies 15 meV per atom below the crystal."]}, "run_times": {"this_property": ["HSE06 single point with band energies (24 atoms, 32 k-points, bands at 7 k-points, spin-polarised): 1.8 min on 16 vCPUs (AMD EPYC).", "r²SCAN+U single point with independent-particle optics, 2 runs (24 atoms, 168 k-points, spin-polarised): 67 s (1 k-point for the optics, 70 empty bands) and 17 min (99 empty bands) on 16 vCPUs (AMD EPYC).", "Together these used 5.4 vCPU-hours."]}}